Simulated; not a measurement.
{"formula": "CsSmCdSe3", "space_group": "Cmcm", "property": "relaxed structure and ground state", "method": {"name": "BLYP", "program": "our DFT code", "in_general": "The crystal is relaxed with density functional theory in our DFT code, a plane-wave PAW code, using BLYP, a GGA functional, with spin. DFT starts from a learned potential's guess (PET-MAD or PET-OMat) where that lies near the starting structure, and from the starting structure too where the guess goes far. A few collinear magnetic orders are tried wherever a moment survives, and the relaxation keeps the starting symmetry unless such an order lowers it. All this is at 0 K, for perfectly ordered crystals, without zero-point energy, spin–orbit coupling, a Hubbard U or long-range dispersion forces.", "caveats": ["Holding 4f in the core can leave false steps in formation energy against La and Lu, which keep it in the valence. We haven't measured them in BLYP. A frozen 4f shell overstates the lanthanides' contraction. In our r²SCAN tests against measured cells, insulators' volumes were typically 2% too large with Pr or Nd and 1 to 2% too small with Dy to Tm, against 0.5% too large with Y, La or Lu.", "Our PAW files hold the 4f electrons of Sm in the core, as those of a trivalent ion, so its 4f moments and levels are left out unless a method treats that shell by name."]}, "notes": ["Sm is calculated as trivalent, with its 4f electrons held in the core, so their moment and levels are left out. Its PAW file is pslibrary's, regenerated by Quantum ESPRESSO 7.5's atomic code with an added f projector that was set by agreement with VASP.", "Holding 4f in the core can leave false steps in formation energy against La and Lu, which keep it in the valence. We haven't measured them in BLYP. A frozen 4f shell overstates the lanthanides' contraction. In our r²SCAN tests against measured cells, insulators' volumes were typically 2% too large with Pr or Nd and 1 to 2% too small with Dy to Tm, against 0.5% too large with Y, La or Lu."], "structure": {"cell": {"a": 4.462, "b": 16.835, "c": 11.642}, "sites": [["Cs", "4c", 0, 0.2578, 0.25], ["Sm", "4a", 0, 0, 0], ["Cd", "4c", 0, 0.539, 0.25], ["Se", "4c", 0, 0.9416, 0.25], ["Se", "8f", 0, 0.3845, 0.5506]], "relaxed_in": "BLYP", "starting_structure": "a measured one from the Crystallography Open Database", "before_relaxation": {"space_group": "Cmcm", "cell": {"a": 4.3, "b": 15.779, "c": 11.201}, "sites": [["Cs", "4c", 0, 0.2575, 0.25], ["Sm", "4a", 0, 0, 0], ["Cd", "4c", 0, 0.5407, 0.25], ["Se", "4c", 0, 0.9397, 0.25], ["Se", "8f", 0, 0.3783, 0.5488]]}}, "values": {"volume_Å3_per_atom": 36.44, "density_g_per_cm3": 4.8, "formation_energy_eV_per_atom": -1.423, "band_gap_eV": 1.89, "least_direct_gap_eV": 1.89, "magnetic_order_without_4f_moments": "none"}, "measured": ["Measured at 153 K: a = 4.300 Å, b = 15.779 Å and c = 11.201 Å (Mitchell et al., Inorganic Chemistry, 2003; COD 4313791). The relaxed volume is 15.1% larger. In the measured cell, the relaxed fractional coordinates put every atom within 0.10 Å of its measured place."], "notes_on_the_results": {"notes": ["Relaxed CsSmCdSe₃: space group Cmcm, 12 atoms in the primitive cell, 36.44 Å³ per atom, 4.80 g/cm³", "Neighbours: Cs has 8 Se (2 at 3.81, 4 at 4.01 and 2 at 4.10 Å). Sm has 6 Se (4 at 3.02 and 2 at 3.07 Å) [SmSe₆ octahedron, angles 85 to 95°]. Cd has 4 Se (2 at 2.66 and 2 at 2.77 Å) [CdSe₄ tetrahedron, angles 107 to 122°]. Se1 has 2 Cd at 2.77 Å (107° apart), 2 Sm at 3.07 Å and 2 Cs at 3.81 Å. Se2 has 1 Cd at 2.66 Å, 2 Sm at 3.02 Å and 3 Cs (2 at 4.01 and 1 at 4.10 Å). The shortest Sm–Cd distance is 3.73 Å.", "Formation energy: −1.423 eV per atom, from bcc Cs (space group Im-3m), rhombohedral Sm (space group R-3m), hcp Cd (space group P6_3/mmc) and trigonal Se (space group P3_121).", "Magnetism: no moments survive from a start with parallel spins. Sm's 4f moment is left out, since its 4f electrons are held in the core.", "Band gap (BLYP): 1.89 eV, direct, at Γ."]}, "run_times": {"this_calculation": ["Our DFT code, BLYP single point (12 atoms, 24 k-points, spin-polarised): 15 s on 4 vCPUs (AMD EPYC).", "Our DFT code, BLYP relaxation, 2 runs (12 atoms, 24 k-points): 23 s (3 steps) and 98 s (8 steps) on 4 vCPUs.", "Our DFT code, BLYP relaxation (12 atoms, 120 k-points, 2 steps): 11 s on 16 vCPUs (AMD EPYC).", "Our DFT code, BLYP single point with band energies, 2 runs (12 atoms, 24 k-points): 7 s (bands at 4 k-points) and 49 s (bands at 48 k-points) on 4 vCPUs.", "Together these used 16 vCPU-minutes."]}}